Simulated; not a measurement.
{"series": "The ions of HfCpFₙ, in the gas", "what_changes": "the number of F ligands, n", "about": "These values are gathered from the members' own records, and the series may have further members that aren't given here. A pair of members is compared in the methods that have both. The methods disagree on it if two put it in opposite orders, each by more than any stated margin, and it's otherwise too close to tell if one is within that margin. Signs are counted likewise. A percentage is null where the mean size is within the margin. Agreement between methods doesn't show that they're right.", "quantities": [{"quantity": "the vertical ionisation energy, in eV", "methods_and_checks": ["Single points in PySCF, in a triple-zeta basis with diffuse functions (quadruple zeta for CCSD(T)), on ωB97X-D3(BJ) structures, with a shared spin–orbit shift and, unless the value is vertical, zero-point energy. A member may never have been made. The check that follows covers only the members that are marked as within it. On 24 measured vertical ionisation energies of transition metals' compounds (d⁰ and d¹⁰ halides and oxides, metallocenes and two carbonyls), ωB97M-V is off by a mean of 0.22 eV (2.3%), which passes the limit of 5% that was set beforehand, as do its trends."], "members": [{"member": "HfCp", "note": "In ωB97M-V, HfCp⁺ at the neutral's structure is a mixture of spins (⟨S²⟩ is 0.57, against 0.00 for a pure singlet), and no energy is corrected for that. In the reference determinant of CCSD(T), HfCp is a mixture of spins (⟨S²⟩ is 0.97, against 0.75 for a pure doublet), which makes CCSD(T) and B2GP-PLYP-D3(BJ) less sure.", "ωB97M-V": 6.02, "PBE0-D3(BJ)": 5.97, "r²SCAN-D4": 5.97, "B2GP-PLYP-D3(BJ)": 5.98, "CCSD(T)": 6.2}, {"member": "HfCpF", "note": "The lowest state of HfCpF⁺ at the neutral's structure differs from the neutral's by more than one electron's orbital, so a spectrum's first strong band may be another's. In ωB97M-V, HfCpF is a mixture of spins (⟨S²⟩ is 0.41, against 0.00 for a pure singlet), and no energy is corrected for that.", "ωB97M-V": 6.94, "PBE0-D3(BJ)": 6.93, "r²SCAN-D4": 6.86, "B2GP-PLYP-D3(BJ)": 6.93, "CCSD(T)": 6.78}, {"member": "HfCpF2", "ωB97M-V": 6.81, "PBE0-D3(BJ)": 6.88, "r²SCAN-D4": 6.97, "B2GP-PLYP-D3(BJ)": 6.83, "CCSD(T)": 6.85}, {"member": "HfCpF3", "ωB97M-V": 9.87, "PBE0-D3(BJ)": 9.8, "r²SCAN-D4": 9.66, "B2GP-PLYP-D3(BJ)": 9.9}], "agreement": {"margin": 0.05, "all methods": {"on_each_member's_sign": {"agree": 4, "disagree": 0}, "on_each_pair's_order": {"agree": 5, "disagree": 1}}, "PBE0-D3(BJ) against ωB97M-V": {"on_each_member's_sign": {"agree": 4, "disagree": 0}, "on_each_pair's_order": {"agree": 5, "disagree": 0, "too_close_to_tell": 1}, "mean_difference": -0.015, "mean_absolute_difference_as_percent_of_the_mean_size": 0.7, "mean_absolute_difference_in_changes_between_members_as_percent_of_their_mean_size": 3.9}, "r²SCAN-D4 against ωB97M-V": {"on_each_member's_sign": {"agree": 4, "disagree": 0}, "on_each_pair's_order": {"agree": 5, "disagree": 1}, "mean_difference": -0.045, "mean_absolute_difference_as_percent_of_the_mean_size": 1.7, "mean_absolute_difference_in_changes_between_members_as_percent_of_their_mean_size": 9.8}, "B2GP-PLYP-D3(BJ) against ωB97M-V": {"on_each_member's_sign": {"agree": 4, "disagree": 0}, "on_each_pair's_order": {"agree": 6, "disagree": 0}, "mean_difference": 0.0, "mean_absolute_difference_as_percent_of_the_mean_size": 0.3, "mean_absolute_difference_in_changes_between_members_as_percent_of_their_mean_size": 2.1}, "CCSD(T) against ωB97M-V": {"on_each_member's_sign": {"agree": 3, "disagree": 0}, "on_each_pair's_order": {"agree": 2, "disagree": 1}, "mean_difference": 0.02, "mean_absolute_difference_as_percent_of_the_mean_size": 1.9, "mean_absolute_difference_in_changes_between_members_as_percent_of_their_mean_size": 37.0}}}, {"quantity": "the adiabatic ionisation energy, in eV", "methods_and_checks": ["Single points in PySCF, in a triple-zeta basis with diffuse functions (quadruple zeta for CCSD(T)), on ωB97X-D3(BJ) structures, with a shared spin–orbit shift and, unless the value is vertical, zero-point energy. A member may never have been made. Each ion has the lowest form that any start reached. Other isomers weren't searched for, and may lie lower. The check that follows covers only the members that are marked as within it. On 23 measured adiabatic ionisation energies of transition metals' compounds (small oxides, carbonyls, Cp compounds and three monofluorides), ωB97M-V is off by a mean of 0.22 eV (2.9%), which passes the limit of 5% that was set beforehand, as do its trends."], "members": [{"member": "HfCp", "note": "The methods disagree on the spin of HfCp⁺: the triplet is lower in PBE0-D3(BJ) and r²SCAN-D4, by up to 0.08 eV. The relaxed HfCp⁺ is taken as the singlet in every method. In the reference determinant of CCSD(T), HfCp is a mixture of spins (⟨S²⟩ is 0.97, against 0.75 for a pure doublet), which makes CCSD(T) and B2GP-PLYP-D3(BJ) less sure. Its own record has more doubts.", "ωB97M-V": 5.97, "PBE0-D3(BJ)": 5.9, "r²SCAN-D4": 5.9, "B2GP-PLYP-D3(BJ)": 5.93, "CCSD(T)": 6.16}, {"member": "HfCpF", "note": "In ωB97M-V, HfCpF is a mixture of spins (⟨S²⟩ is 0.41, against 0.00 for a pure singlet), and no energy is corrected for that.", "ωB97M-V": 6.53, "PBE0-D3(BJ)": 6.4, "r²SCAN-D4": 6.41, "B2GP-PLYP-D3(BJ)": 6.44, "CCSD(T)": 6.53}, {"member": "HfCpF2", "ωB97M-V": 6.69, "PBE0-D3(BJ)": 6.74, "r²SCAN-D4": 6.82, "B2GP-PLYP-D3(BJ)": 6.73, "CCSD(T)": 6.76}, {"member": "HfCpF3", "ωB97M-V": 9.33, "PBE0-D3(BJ)": 9.27, "r²SCAN-D4": 9.16, "B2GP-PLYP-D3(BJ)": 9.37}], "agreement": {"margin": 0.05, "all methods": {"on_each_member's_sign": {"agree": 4, "disagree": 0}, "on_each_pair's_order": {"agree": 6, "disagree": 0}}, "PBE0-D3(BJ) against ωB97M-V": {"on_each_member's_sign": {"agree": 4, "disagree": 0}, "on_each_pair's_order": {"agree": 6, "disagree": 0}, "mean_difference": -0.0525, "mean_absolute_difference_as_percent_of_the_mean_size": 1.1, "mean_absolute_difference_in_changes_between_members_as_percent_of_their_mean_size": 5.4}, "r²SCAN-D4 against ωB97M-V": {"on_each_member's_sign": {"agree": 4, "disagree": 0}, "on_each_pair's_order": {"agree": 6, "disagree": 0}, "mean_difference": -0.0575, "mean_absolute_difference_as_percent_of_the_mean_size": 1.7, "mean_absolute_difference_in_changes_between_members_as_percent_of_their_mean_size": 9.3}, "B2GP-PLYP-D3(BJ) against ωB97M-V": {"on_each_member's_sign": {"agree": 4, "disagree": 0}, "on_each_pair's_order": {"agree": 6, "disagree": 0}, "mean_difference": -0.0125, "mean_absolute_difference_as_percent_of_the_mean_size": 0.7, "mean_absolute_difference_in_changes_between_members_as_percent_of_their_mean_size": 4.6}, "CCSD(T) against ωB97M-V": {"on_each_member's_sign": {"agree": 3, "disagree": 0}, "on_each_pair's_order": {"agree": 3, "disagree": 0}, "mean_difference": 0.0867, "mean_absolute_difference_as_percent_of_the_mean_size": 1.4, "mean_absolute_difference_in_changes_between_members_as_percent_of_their_mean_size": 26.4}}}, {"quantity": "the adiabatic electron affinity, in eV", "methods_and_checks": ["Single points in PySCF, in a triple-zeta basis with diffuse functions (quadruple zeta for CCSD(T)), on ωB97X-D3(BJ) structures, with a shared spin–orbit shift and, unless the value is vertical, zero-point energy. A member may never have been made. Each ion has the lowest form that any start reached. Other isomers weren't searched for, and may lie lower. The check that follows covers only the members that are marked as within it. On 36 measured adiabatic electron affinities of transition metals' compounds (mostly oxides and carbonyls, with only two halides), ωB97M-V is off by a mean of 0.20 eV (9.8%), which passes the limit of 12% that was set beforehand, as do its trends."], "members": [{"member": "HfCp", "note": "HfCp⁻ holds its electron so weakly that more diffuse functions might bind it markedly more. In the reference determinant of CCSD(T), HfCp is a mixture of spins (⟨S²⟩ is 0.97, against 0.75 for a pure doublet), which makes CCSD(T) and B2GP-PLYP-D3(BJ) less sure. Its own record has more doubts.", "ωB97M-V": 0.23, "PBE0-D3(BJ)": 0.49, "r²SCAN-D4": 0.54, "B2GP-PLYP-D3(BJ)": 0.29, "CCSD(T)": 0.39}, {"member": "HfCpF", "note": "In ωB97M-V, HfCpF is a mixture of spins (⟨S²⟩ is 0.41, against 0.00 for a pure singlet), and no energy is corrected for that.", "ωB97M-V": 0.53, "PBE0-D3(BJ)": 0.55, "r²SCAN-D4": 0.53, "B2GP-PLYP-D3(BJ)": 0.62, "CCSD(T)": 0.71}, {"member": "HfCpF2", "ωB97M-V": 0.47, "PBE0-D3(BJ)": 0.43, "r²SCAN-D4": 0.4, "B2GP-PLYP-D3(BJ)": 0.55, "CCSD(T)": 0.62}, {"member": "HfCpF3", "note": "In ωB97M-V the anion lies above the neutral and a free electron, so it's at best metastable.", "ωB97M-V": -0.15, "PBE0-D3(BJ)": -0.11, "r²SCAN-D4": -0.06, "B2GP-PLYP-D3(BJ)": -0.15}], "agreement": {"margin": 0.05, "all methods": {"on_each_member's_sign": {"agree": 4, "disagree": 0}, "on_each_pair's_order": {"agree": 4, "disagree": 1, "too_close_to_tell": 1}}, "PBE0-D3(BJ) against ωB97M-V": {"on_each_member's_sign": {"agree": 4, "disagree": 0}, "on_each_pair's_order": {"agree": 5, "disagree": 1}, "mean_difference": 0.07, "mean_absolute_difference_as_percent_of_the_mean_size": 26.1, "mean_absolute_difference_in_changes_between_members_as_percent_of_their_mean_size": 40.4}, "r²SCAN-D4 against ωB97M-V": {"on_each_member's_sign": {"agree": 4, "disagree": 0}, "on_each_pair's_order": {"agree": 4, "disagree": 1, "too_close_to_tell": 1}, "mean_difference": 0.0825, "mean_absolute_difference_as_percent_of_the_mean_size": 34.1, "mean_absolute_difference_in_changes_between_members_as_percent_of_their_mean_size": 53.9}, "B2GP-PLYP-D3(BJ) against ωB97M-V": {"on_each_member's_sign": {"agree": 4, "disagree": 0}, "on_each_pair's_order": {"agree": 6, "disagree": 0}, "mean_difference": 0.0575, "mean_absolute_difference_as_percent_of_the_mean_size": 16.7, "mean_absolute_difference_in_changes_between_members_as_percent_of_their_mean_size": 12.7}, "CCSD(T) against ωB97M-V": {"on_each_member's_sign": {"agree": 3, "disagree": 0}, "on_each_pair's_order": {"agree": 3, "disagree": 0}, "mean_difference": 0.163, "mean_absolute_difference_as_percent_of_the_mean_size": 39.8, "mean_absolute_difference_in_changes_between_members_as_percent_of_their_mean_size": 10.0}}}, {"quantity": "the peak of the total cross section for ionisation by electrons, in Å²", "methods_and_checks": ["The binary-encounter-Bethe (BEB) model, on PySCF's Hartree–Fock orbitals with its threshold moved to DFT's ionisation energy, or on G₀W₀'s levels from ωB97X-D3(BJ). Both have core potentials beyond Ne. On 1 measured peak cross section of a transition metal's compound, BEB on Hartree–Fock's levels is off by 0.30 Å² (2.0%), but that is too few to judge."], "members": [{"member": "HfCp", "note": "In the reference determinant of CCSD(T), HfCp is a mixture of spins (⟨S²⟩ is 0.97, against 0.75 for a pure doublet), which makes CCSD(T) and B2GP-PLYP-D3(BJ) less sure.", "BEB on Hartree–Fock's levels": 17.2, "BEB on G₀W₀'s levels": 18.9}, {"member": "HfCpF", "note": "In ωB97M-V, HfCpF is a mixture of spins (⟨S²⟩ is 0.41, against 0.00 for a pure singlet), and no energy is corrected for that.", "BEB on Hartree–Fock's levels": 16.1, "BEB on G₀W₀'s levels": 18.2}, {"member": "HfCpF2", "BEB on Hartree–Fock's levels": 15.7, "BEB on G₀W₀'s levels": 18.0}, {"member": "HfCpF3", "BEB on Hartree–Fock's levels": 15.5, "BEB on G₀W₀'s levels": 17.9}], "agreement": {"BEB on G₀W₀'s levels against BEB on Hartree–Fock's levels": {"on_each_member's_sign": {"agree": 4, "disagree": 0}, "on_each_pair's_order": {"agree": 6, "disagree": 0}, "mean_difference": 2.12, "mean_absolute_difference_as_percent_of_the_mean_size": 13.2, "mean_absolute_difference_in_changes_between_members_as_percent_of_their_mean_size": 41.8}}}, {"quantity": "the mean static electronic polarisability, in Å³", "methods_and_checks": ["ωB97M-V without its VV10 term, in PySCF, with all electrons in x2c-TZVPPall and diffuse functions. The polarisability is the electronic part alone, from the dipole in small static fields. The check that follows covers only the members that are marked as within it. On 16 measured polarisabilities (of hydrides, halides, three metallocenes and OsO4), ωB97M-V is off by a mean of 0.31 Å³ (3.6%), which passes the limit of 6% that was set beforehand, as do its trends."], "members": [{"member": "HfCp", "note": "In the reference determinant of CCSD(T), HfCp is a mixture of spins (⟨S²⟩ is 0.97, against 0.75 for a pure doublet), which makes CCSD(T) and B2GP-PLYP-D3(BJ) less sure.", "ωB97M-V": 20.7}, {"member": "HfCpF", "note": "In ωB97M-V, HfCpF is a mixture of spins (⟨S²⟩ is 0.41, against 0.00 for a pure singlet), and no energy is corrected for that.", "ωB97M-V": 16.1}, {"member": "HfCpF2", "ωB97M-V": 13.7}, {"member": "HfCpF3", "ωB97M-V": 12.5}]}]}